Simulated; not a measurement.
{"material": "amorphous C₄₉N₂₈Si₂₃ at 2.348 g/cm³", "family": "covalent amorphous films", "design": {"base": "C", "second": "N", "second_percent": 28, "third": "Si", "third_percent": 23, "fourth": null, "fourth_percent": 0, "packing": 74}, "nominal_atomic_percent": {"C": 49.0, "N": 28.0, "Si": 23.0}, "method": "One cell of this glass, which learned potentials quenched from the melt and DFT then relaxed. One cell's values scatter about the glass's. Springs hindered gas molecules from forming while it was hot, and where there is Si they also hinder any O from bonding to C or H. The density is an input. So fast a quench leaves far more dangling bonds than a real film has, and the composition may really crystallise or unmix. VASP then calculated the cells in r²SCAN+rVV10 at one k-point, without spin. A learned potential proposes how the ions follow a strain or a field, and directions in which it slides are pinned. That can leave one cell's modulus a fifth too high. The moduli are Voigt's averages, an upper bound. Neighbours are counted within 0.4 Å of the sum of their covalent radii but not across four-membered rings, and their means are over the atoms other than hydrogen. The mean bond length averages each kind of bond's median, and leaves out bonds to hydrogen. The formation energy is from the elements' crystals and molecules, with no correction. The electrons' responses are plain r²SCAN's. The spectrum is of independent electrons on a finer mesh, with the empty bands raised by HSE06's shift. The index is at 633 nm, from ε∞ in a finite field, with that spectrum's dispersion.", "check_against_measurements": {"summary": "Against measurements on deposited films, at their measured densities, this method's mean error, and its root-mean-square error in a change, were: Young's modulus 15% high and 31% (9 cases, and 4 with no value); index 31% high and 76% (10 cases, and 7 with no value); dielectric constant κ 4% low and 23% (13 cases, and 1 with no value). Over amorphous materials of all sorts, they were 1% high and 2% for 50 bond lengths, and 1% high and 13% for 53 coordination numbers. The index did no better than predicting no change. No formation energy or thermal conductivity was compared.", "properties": {"Young's modulus": {"bar": "missed, with an error in a change of 31%, against a bar of 22% and 143% for predicting no change", "least_change_taken_as_resolved": "37%"}, "dielectric constant κ": {"bar": "missed, with an error in a change of 23%, against a bar of 15% and 40% for predicting no change", "least_change_taken_as_resolved": "27%"}, "mean bond length": {"bar": "missed, with an error in a change of 2.7% among films, against a bar of 2% and 22% for predicting no change", "least_change_taken_as_resolved": "4%"}, "mean coordination number": {"bar": "missed, with an error in a change of 13% (15% among films), against a bar of 10% and 69% for predicting no change", "least_change_taken_as_resolved": "17%"}}, "failed": {"refractive index": "an error in a change of 76%, against a bar of 3.5% and 18% for predicting no change"}}, "caution": "Some of these results are doubtful; see the notes after them.", "atoms_in_the_cell": {"C": 49, "N": 28, "Si": 23}, "density_g_per_cm3": 2.348, "youngs_modulus_gpa": 163.511, "mean_coordination": 3.12, "mean_bond_length_angstrom": 1.617, "formation_energy_ev_per_atom": -0.08, "pressure_gpa": -2.389, "bulk_modulus_gpa": 99.136, "shear_modulus_gpa": 66.733, "hse06_gap_between_levels_at_gamma_ev": 0.269, "failures": ["It gave no response to a field. Its gap in r²SCAN is under 0.25 eV, which is too narrow for a finite field."], "structure_from_the_learned_potential": {"cubic_cell_side_angstrom": 10.478, "positions_angstrom": {"C": [[7.634, 5.983, 3.54], [5.048, 3.949, 3.661], [9.283, 5.877, 0.414], [7.318, 6.993, 1.423], [4.379, 0.897, 4.558], [0.447, 2.3, 3.068], [9.633, 4.036, 4.143], [10.326, 2.265, 7.756], [2.798, 4.488, 0.988], [10.149, 3.162, 6.696], [9.094, 9.409, 7.958], [4.219, 6.602, 1.63], [7.849, 5.634, 4.885], [7.219, 6.32, 5.927], [0.075, 2.988, 4.345], [0.102, 4.406, 1.909], [8.871, 4.612, 5.172], [0.502, 2.675, 5.613], [5.341, 6.25, 2.503], [9.194, 4.229, 6.48], [2.227, 3.215, 1.497], [1.016, 3.304, 2.11], [0.296, 5.402, 8.815], [3.62, 2.227, 4.828], [8.639, 5.088, 7.467], [10.364, 8.398, 4.608], [9.642, 4.683, 2.906], [3.73, 5.204, 1.689], [9.325, 5.428, 8.6], [4.765, 4.975, 2.741], [8.678, 5.648, 2.694], [3.42, 7.765, 1.522], [3.934, 3.52, 4.557], [7.404, 6.696, 9.528], [6.656, 6.707, 2.712], [6.726, 6.444, 8.326], [7.481, 5.913, 7.235], [8.515, 6.255, 1.471], [0.796, 4.868, 10.019], [6.136, 3.39, 4.212], [10.406, 4.996, 0.636], [1.034, 6.548, 8.425], [0.164, 1.214, 8.398], [2.375, 7.845, 0.607], [10.069, 8.518, 7.646], [6.862, 7.439, 0.172], [2.27, 4.854, 10.111], [0.395, 7.594, 7.849], [8.706, 6.111, 9.64]], "N": [[1.052, 8.401, 4.226], [6.552, 7.602, 5.649], [5.382, 9.404, 8.967], [2.656, 0.824, 6.875], [3.918, 7.068, 8.906], [1.937, 0.439, 0.907], [7.091, 2.939, 10.194], [7.425, 0.067, 9.779], [5.697, 0.641, 6.858], [10.459, 9.593, 0.127], [2.506, 9.654, 8.998], [2.704, 3.773, 7.031], [4.507, 5.97, 6.467], [4.355, 0.283, 3.218], [3.972, 8.058, 4.21], [9.214, 8.44, 4.957], [7.929, 9.568, 7.255], [2.73, 2.108, 9.325], [4.727, 4.2, 8.988], [4.042, 8.851, 6.703], [4.653, 1.915, 0.682], [6.796, 2.616, 4.863], [9.385, 1.332, 0.365], [7.045, 1.189, 2.048], [5.406, 9.598, 1.404], [7.204, 10.288, 4.575], [2.156, 5.91, 5.018], [0.107, 1.088, 2.853]], "Si": [[7.965, 10.402, 2.94], [2.385, 7.368, 4.399], [4.071, 0.056, 6.259], [6.196, 9.118, 10.45], [6.172, 1.029, 5.229], [0.177, 0.551, 1.195], [7.694, 8.942, 5.58], [3.276, 4.906, 5.775], [5.369, 0.804, 1.858], [2.296, 2.308, 6.092], [6.571, 10.324, 8.149], [4.985, 5.898, 8.19], [2.901, 1.807, 0.569], [9.391, 0.012, 9.542], [5.491, 3.12, 10.128], [4.261, 9.057, 2.688], [4.799, 7.588, 5.742], [1.702, 9.407, 0.052], [3.038, 3.704, 8.729], [2.054, 0.762, 8.45], [2.455, 6.649, 9.669], [7.714, 1.567, 0.442], [3.91, 8.724, 8.43]]}}, "structure_relaxed_by_dft": {"cubic_cell_side_angstrom": 10.478, "positions_angstrom": {"C": [[7.698, 6.05, 3.541], [5.034, 3.947, 3.672], [9.332, 5.918, 0.429], [7.353, 7.018, 1.438], [4.362, 0.918, 4.556], [0.484, 2.33, 3.057], [9.687, 4.096, 4.147], [10.341, 2.298, 7.791], [2.835, 4.476, 0.955], [10.118, 3.153, 6.704], [9.075, 9.42, 7.985], [4.279, 6.604, 1.578], [7.866, 5.658, 4.878], [7.201, 6.318, 5.912], [0.094, 3.002, 4.338], [0.175, 4.468, 1.922], [8.887, 4.638, 5.166], [0.444, 2.625, 5.609], [5.373, 6.245, 2.5], [9.197, 4.245, 6.478], [2.257, 3.216, 1.48], [1.05, 3.324, 2.101], [0.272, 5.319, 8.804], [3.574, 2.233, 4.804], [8.617, 5.081, 7.468], [10.329, 8.393, 4.598], [9.734, 4.787, 2.935], [3.768, 5.2, 1.649], [9.298, 5.356, 8.628], [4.789, 4.98, 2.723], [8.788, 5.769, 2.726], [3.461, 7.758, 1.497], [3.903, 3.524, 4.552], [7.401, 6.663, 9.539], [6.698, 6.723, 2.698], [6.733, 6.481, 8.314], [7.477, 5.922, 7.224], [8.604, 6.359, 1.493], [0.795, 4.802, 9.998], [6.091, 3.37, 4.244], [10.438, 5.01, 0.647], [0.979, 6.515, 8.445], [0.223, 1.245, 8.405], [2.363, 7.811, 0.637], [10.006, 8.486, 7.728], [6.842, 7.407, 0.171], [2.272, 4.821, 10.077], [0.339, 7.545, 7.854], [8.698, 6.062, 9.665]], "N": [[1.001, 8.373, 4.161], [6.52, 7.593, 5.629], [5.338, 9.405, 8.988], [2.645, 0.826, 6.883], [3.872, 7.05, 8.872], [1.956, 0.417, 0.895], [7.105, 2.956, 10.196], [7.407, 0.056, 9.793], [5.679, 0.633, 6.861], [10.452, 9.584, 0.165], [2.477, 9.627, 8.994], [2.68, 3.763, 7.022], [4.485, 5.961, 6.451], [4.386, 0.3, 3.211], [3.939, 8.067, 4.183], [9.198, 8.453, 5.004], [7.882, 9.57, 7.265], [2.79, 2.091, 9.33], [4.741, 4.211, 8.964], [4.028, 8.845, 6.697], [4.686, 1.911, 0.683], [6.762, 2.64, 4.952], [9.404, 1.329, 0.33], [7.081, 1.199, 2.055], [5.431, 9.61, 1.413], [7.183, 10.275, 4.564], [2.148, 5.916, 4.997], [0.144, 1.105, 2.857]], "Si": [[7.952, 10.362, 2.92], [2.351, 7.379, 4.378], [4.048, 0.047, 6.253], [6.171, 9.095, 10.452], [6.164, 1.031, 5.232], [0.201, 0.563, 1.196], [7.667, 8.944, 5.599], [3.247, 4.908, 5.766], [5.404, 0.823, 1.865], [2.245, 2.295, 6.084], [6.536, 10.297, 8.152], [4.985, 5.911, 8.172], [2.936, 1.788, 0.573], [9.351, 10.439, 9.584], [5.501, 3.125, 10.108], [4.262, 9.074, 2.67], [4.768, 7.58, 5.721], [1.692, 9.367, 0.059], [3.054, 3.693, 8.716], [2.06, 0.758, 8.473], [2.422, 6.631, 9.671], [7.731, 1.59, 0.442], [3.876, 8.71, 8.422]]}}, "notes_on_the_results": {"known_limit": "A later test found that the cells of amorphous C₄₉N₂₈Si₂₃ at 2.348 g/cm³ (a packing of 74) have partly unmixed. On average, C is 69% of the atoms in a cell's richer half and 25% in the other, where a random mix would give about 57% and 41%. The means over the cells may therefore depend on their size, and needn't be a uniform film's. "}, "run_times": ["melt and quenches on learned NEPs in LAMMPS, and an anneal on PET-MAD-S 1.6, 6 runs (100 atoms): 4,523 to 5,701 s each on 4 vCPUs (AMD EPYC).", "r²SCAN+rVV10 relaxation in VASP, 5 runs (100 atoms): 369 to 963 s each on 16 vCPUs (AMD EPYC).", "r²SCAN response to a field in VASP, with no result, 3 runs: 58 to 89 s each on 16 vCPUs (AMD EPYC).", "r²SCAN+rVV10 elastic constants in VASP, 5 runs (100 atoms): 768 to 1,051 s each on 16 vCPUs (AMD EPYC, Intel Xeon).", "HSE06 levels in VASP, 4 runs (100 atoms): 94 to 586 s each on 16 vCPUs (AMD EPYC).", "r²SCAN optical spectrum in VASP, 4 runs (100 atoms): 274 to 740 s each on 16 vCPUs (AMD EPYC, Intel Xeon).", "r²SCAN response to a field in VASP (100 atoms): 2,540 s on 16 vCPUs (AMD EPYC).", "r²SCAN+rVV10 force constants in VASP (100 atoms): 537 s on 16 vCPUs (AMD EPYC)."]}